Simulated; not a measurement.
{"guest": "N", "face": "RuAl(110)", "about": "N on the face and between the atoms under it. That bears on whether it gathers at the face of a growing film of RuAl, or is buried in it. The face was cut from the crystal with a = 2.99 Å, with Al and Ru outermost. In r²SCAN+rVV10 a thinner clean slab has a lower magnetic state, which isn't used.", "coverage": "8 N atoms in the cell, or 10.5 on each nm². One goes under the face while the others stay on their sites.", "method": "Plane-wave PAW DFT in VASP 6.6.1, with its usual datasets at 450 eV. rev-vdW-DF2 made the structures, from the proposals of the learned potential PET-MAD. RPBE, BEEF-vdW and r²SCAN+rVV10 are single points on those, with all lengths scaled to each one's own lattice. The face is an ideal one, in a small cell with no other defect, and energies are electronic unless they say otherwise. The slab is Al36Ru36, 10.6 Å thick with its lowest 24 atoms held, in a cell of 0.76 nm² by 24.1 Å. Its k-mesh is 3×3 for structures and 4×4 shifted for energies, which are extrapolated from a Gaussian smearing of 0.2 eV, and have a dipole correction. The slab's runs have no spin, and each state was tested for a magnet from one start in rev-vdW-DF2. Against rev-vdW-DF2's, lengths are +1.0% in RPBE, +0.6% in BEEF-vdW, -0.4% in r²SCAN+rVV10. A depth is measured from the surface that a ball of radius 4 Å traces as it rolls over the film's nuclei. An atom is on the face where that is negative, shallow down to 2.15 Å, and deep from there to 4.3 Å.", "search": "PET-MAD relaxed 64 layers on the lone atom's sites, and DFT 4 of them. The layer is the lowest whose atoms all stay apart and on the face. The atom that goes under is PET-MAD's most weakly bound, among those whose removal moves no other by over 0.9 Å, if there are any. PET-MAD relaxed 305 starts of that atom, on the face and under it, and found 50 minima that leave the other atoms on their sites. DFT relaxed the lowest few of each zone, and also started in up to three shallow holes where PET-MAD has no minimum. A zone's state is the lowest that ended there. Any structure in which whole planes of the film had slid was set aside, even if lower, since these values are for the unfaulted film. PET-MAD then tried 96 bands between near minima, and 48 pushes of the atom. A top is the highest saddle that DFT converged on the lowest route that was found between two states, and was followed down on both sides. A route may begin at any site on the face whose depth is less than −0.8 Å, since moves along the face are taken to be easier. A lower state or route may exist, and a hop this near the face needn't have the bulk's barrier. Last, as a test, each buried state with a film atom over 0.6 Å off its clean site was shaken at random, by about 0.08 Å an atom, and relaxed again. One such shake can miss an unstable state.", "known_errors": ["Our check against measurements, mostly quoted ones, had only lone atoms in pure metals, with no halogen and only two on a lattice site. It added the interstitials' zero-point energies. For the deepest H's energy against the enthalpy of solution in the bulk, in 14 cases (H), rev-vdW-DF2 was off by a mean 0.11 eV (24% of their mean size), and by 21% in the changes between them, which met our mark. The first figure is 42% in RPBE, 52% in BEEF-vdW and 23% in r²SCAN+rVV10. For the face's state against the deepest, beside the enthalpy of segregation, in 15 cases (C, S, Si and H), rev-vdW-DF2 was off by a mean 0.29 eV (23% of their mean size), and by 56% in the changes between them, which missed our mark. The first figure is 25% in RPBE, 25% in BEEF-vdW and 30% in r²SCAN+rVV10. Those on a lattice site were off by 0.70 eV (50%) and 0.75 eV (79%), against measurements that we had marked beforehand as weak.", "For the barriers against measured ones, most of which are of diffusion in the bulk and were set beside the inner hop's, in 15 cases (C, H, N and O), rev-vdW-DF2 was off by a mean 0.24 eV (18% of their mean size), and by 34% in the changes between them, which missed our mark. The first figure is 17% in RPBE, 19% in BEEF-vdW and 19% in r²SCAN+rVV10.", "In random samples, the differences between a case's states and tops moved by a mean 0.01 eV (1% of their mean size) and at most 0.10 eV, in 174 cases, with two more k-points each way in rev-vdW-DF2. Lone atoms' formation energies then moved by a mean 0.01 eV (1% of their mean size) and at most 0.14 eV, in 171 cases. The Bader charges' grid wasn't tested.", "Our DFT code, a second code with its own datasets, differed on the energies between states and tops by a mean 0.02 eV (1% of their mean size) and at most 0.14 eV, in 122 cases, and in r²SCAN+rVV10 by a mean 0.02 eV (1% of their mean size) and at most 0.15 eV, in 122 cases. It didn't repeat the formation energies.", "On lattice sites, a larger slab moved those differences in rev-vdW-DF2 by a mean 0.11 eV (13% of their mean size) and at most 0.53 eV, in 18 cases, and the formation energies by a mean 0.09 eV (5% of their mean size) and at most 0.59 eV, in 20 cases.", "Between the atoms, a larger slab moved those differences in rev-vdW-DF2 by a mean 0.08 eV (4% of their mean size) and at most 0.37 eV, in 9 cases, and the formation energies by a mean 0.05 eV (4% of their mean size) and at most 0.20 eV, in 9 cases.", "With three times the starts, on the same potential, 1 of 119 states and 1 of 15 tops were new or over 0.05 eV lower."], "states": {"on the face": {"mean_formation_energy_eV": {"from": "NH3 less 3/2 H2, in the gas", "rev-vdW-DF2": 0.74, "RPBE": 1.13, "BEEF-vdW": 0.93, "r²SCAN+rVV10": 0.87, "range": "0.39 eV, 43% of their mean size", "signs": "agree"}, "in_rev-vdW-DF2": {"depth_Å": -1.36, "height_over_the_clean_face's_outermost_atoms_Å": 1.32, "nearest_neighbours_Å": {"Al": [1.82, 1.87], "Ru": [1.95]}, "nearest_other_guest_Å": 2.85, "bader_charge_e": -1.54, "largest_move_of_a_film_atom_Å": 0.73, "strain_energy_of_the_film_without_its_guests_on_the_structures_mesh_eV": 1.95, "wavenumbers_cm-1": "448 536 585", "it_and_its_neighbours_Å": "N 0.00 0.00 1.32; Al -1.24 1.04 0.49; Al -0.04 -1.38 0.07; Ru 1.42 0.76 0.21; N -3.04 0.65 0.81; N -1.53 -5.05 1.14; N 1.70 2.45 1.14; N -2.79 -2.55 1.11; N 2.88 -3.41 0.84; N 2.84 -0.22 1.16; N -1.48 2.84 0.15"}}, "shallow": {"energy_over_that_on_the_face_eV": {"rev-vdW-DF2": -0.63, "RPBE": -0.38, "BEEF-vdW": -0.46, "r²SCAN+rVV10": -0.67, "range": "0.29 eV, 54% of their mean size", "signs": "agree"}, "in_rev-vdW-DF2": {"depth_Å": 0.09, "height_over_the_clean_face's_outermost_atoms_Å": 0.17, "nearest_neighbours_Å": {"Al": [1.84, 1.88], "Ru": [2.06, 2.14, 2.14]}, "nearest_other_guest_Å": 2.57, "bader_charge_e": -1.57, "largest_move_of_a_film_atom_Å": 1.47, "strain_energy_of_the_film_without_its_guests_on_the_structures_mesh_eV": 3.41, "wavenumbers_cm-1": "326 484 744", "it_and_its_neighbours_Å": "N 0.00 0.00 0.17; Al 0.79 -1.63 -0.14; Al -0.59 1.25 1.44; Ru -1.78 -1.03 0.08; Ru 2.04 0.64 0.12; Ru 0.06 0.00 -1.97; N -2.37 0.59 1.14; N -4.04 3.26 0.99; N 1.28 1.83 1.44; N -2.05 -2.58 1.04; N 0.73 5.00 0.72; N 3.43 -0.19 1.12; N -1.06 2.97 1.13"}}, "deep": {"energy_over_that_on_the_face_eV": {"rev-vdW-DF2": -0.12, "RPBE": 0.13, "BEEF-vdW": 0.11, "r²SCAN+rVV10": -0.14, "range": "0.27 eV, 216% of their mean size", "signs": "differ"}, "in_rev-vdW-DF2": {"depth_Å": 3.93, "height_over_the_clean_face's_outermost_atoms_Å": -4.16, "nearest_neighbours_Å": {"Al": [1.83, 1.83], "Ru": [2.09, 2.09, 2.16, 2.22]}, "nearest_other_guest_Å": 5.62, "bader_charge_e": -1.65, "largest_move_of_a_film_atom_Å": 0.47, "strain_energy_of_the_film_without_its_guests_on_the_structures_mesh_eV": 2.7, "wavenumbers_cm-1": "376 555 754", "it_and_its_neighbours_Å": "N 0.00 0.00 -4.16; Al -0.60 1.72 -4.20; Al 0.60 -1.72 -4.20; Ru 1.97 0.68 -4.21; Ru -1.97 -0.68 -4.21; Ru 0.00 0.00 -6.32; Ru 0.00 0.00 -1.94; N 1.64 2.01 0.82; N 2.93 -3.71 1.23; N -2.93 3.71 1.23; N 1.67 -1.24 1.15; N -1.64 -2.01 0.82; N -1.67 1.24 1.15; N 2.99 4.23 0.18"}}}, "doubts": ["Some of these results are doubtful; see the notes after them."], "notes_on_the_results": {"doubts": ["The state on the face isn't the lowest that was found. A structure with one of the layer's guests under the face lies 1.71 eV lower, in rev-vdW-DF2 on the structures' mesh, and such structures weren't sought for themselves.", "The top before the shallow state is mainly a motion of other atoms than the one that goes in, so its prefactors are rough."]}, "run_times": ["rev-vdW-DF2 single points on a crystal at several volumes in VASP (2 atoms): 379 s on 16 vCPUs (AMD EPYC).", "RPBE single points on a crystal at several volumes in VASP (2 atoms): 29 s on 16 vCPUs (AMD EPYC).", "BEEF-vdW single points on a crystal at several volumes in VASP (2 atoms): 378 s on 16 vCPUs (AMD EPYC).", "r²SCAN+rVV10 single points on a crystal at several volumes in VASP (2 atoms): 96 s on 16 vCPUs (AMD EPYC).", "a search with the learned potential PET-MAD, 12 runs (72 to 80 atoms): 22 to 7,616 s each on 16 vCPUs (AMD EPYC, Intel Xeon).", "rev-vdW-DF2 relaxation of a slab in VASP, with the learned potential PET-MAD choosing the steps, 25 runs (72 to 80 atoms): 670 to 5,152 s each on 16 vCPUs (AMD EPYC, Intel Xeon).", "rev-vdW-DF2 single point on a slab in VASP, with Bader's charges by critic2, 12 runs (72 to 80 atoms): 677 to 1,524 s each on 16 vCPUs (AMD EPYC, Intel Xeon).", "RPBE, BEEF-vdW and r²SCAN+rVV10 single points on a slab in VASP, 9 runs (72 to 80 atoms): 2,503 to 7,795 s each on 16 vCPUs (AMD EPYC, Intel Xeon).", "rev-vdW-DF2 test for spin in VASP (72 atoms): 2,730 s on 16 vCPUs (Intel Xeon).", "rev-vdW-DF2 test for spin, force constants of a guest, and single point without it in VASP, 8 runs (80 atoms): 2,669 to 5,671 s each on 16 vCPUs (AMD EPYC, Intel Xeon).", "rev-vdW-DF2 search for a saddle in VASP, with the learned potential PET-MAD choosing the steps, 18 runs (80 atoms): 1,490 to 5,301 s each on 16 vCPUs (AMD EPYC, Intel Xeon).", "rev-vdW-DF2 relaxations from a saddle's two sides in VASP, with the learned potential PET-MAD choosing the steps, 6 runs (80 atoms): 1,941 to 5,972 s each on 16 vCPUs (AMD EPYC, Intel Xeon).", "rev-vdW-DF2 band between two minima in VASP, with the learned potential PET-MAD choosing the steps, 5 runs (80 atoms): 2,323 to 18,546 s each on 32 vCPUs (AMD EPYC, Intel Xeon).", "rev-vdW-DF2 relaxation of a molecule, and its single points in four functionals, in VASP, 2 runs (2 to 4 atoms): 132 to 197 s each on 16 vCPUs (AMD EPYC, Intel Xeon)."]}